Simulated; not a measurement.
{"formula": "Ba2GaSnS5", "space_group": "Cmc2_1", "property": "band gap", "method": {"name": "HSE06, without phonons or spin–orbit coupling, but for the values that name the coupling", "program": "dft", "known_error": "In our tests HSE06 closed several narrow gaps, of up to 0.3 eV, and an optical one of 0.75 eV. A zero can also be false where the real crystal has a lower symmetry."}, "notes": ["The calculation keeps the crystal's symmetry, so it could miss a gap that needs orbitals or charges to order, or atoms to pair."], "structure": {"cell": {"a": 4.093, "b": 18.176, "c": 12.395}, "sites": [["Ba", "4a", 0, 0.1146, 0], ["Ba", "4a", 0, 0.1261, 0.374], ["Ga", "4a", 0, 0.4374, 0.2454], ["Sn", "4a", 0, 0.214, 0.6607], ["S", "4a", 0, 0.0472, 0.6485], ["S", "4a", 0, 0.288, 0.0226], ["S", "4a", 0, 0.3149, 0.3052], ["S", "4a", 0, 0.3507, 0.6847], ["S", "4a", 0, 0.4987, 0.4018]], "relaxed_in": "r²SCAN+rVV10", "starting_structure": "a calculated one from the Alexandria database"}, "values": {"band_gap_eV": 0.0, "band_gap_with_spin_orbit_eV": 0.0}, "ground_state": {"method": "r²SCAN+rVV10", "program": "dft", "energy_above_hull_meV_per_atom": 65, "band_gap_eV": 0.0, "band_gap_with_spin_orbit_eV": 0.0, "magnetic_order": "none"}, "notes_on_the_results": {"notes": ["When HSE06 is made self-consistent with spin–orbit coupling, there is still no gap."]}, "run_times": {"this_property": ["HSE06 single point with band energies (18 atoms, 60 k-points, bands at 6 k-points): 32 s on 32 vCPUs (AMD EPYC).", "r²SCAN+SOC single point with band energies (18 atoms, 81 k-points, with a search for the band edges over many further k-points): 47 s on 16 vCPUs (AMD EPYC).", "HSE06+SOC single point with band energies (18 atoms, 60 k-points, bands at 3 k-points): 9.9 min on 16 vCPUs (AMD EPYC).", "r²SCAN single point (18 atoms, 24 k-points): 15 s on 4 vCPUs (AMD EPYC).", "r²SCAN single point (18 atoms, 192 k-points): 22 s on 16 vCPUs (AMD EPYC).", "r²SCAN single point with band energies (18 atoms, 120 k-points, bands at 118 k-points): 36 s on 16 vCPUs (AMD EPYC).", "Together these used 3.4 vCPU-hours."]}}